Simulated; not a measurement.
{"formula": "ZnMnIn2Br6", "space_group": "P1", "property": "refractive index and optical absorption", "method": {"name": "r²SCAN+U+rVV10 by independent particles, moved to HSE06's gap, without excitons, local fields, phonons or spin–orbit coupling", "program": "dft", "known_error": "We have no test on magnets, and in our tests on 54 other crystals with direct gaps over 1.2 eV, it missed the refractive index measured below the gap by 3% on average."}, "notes": ["In a magnet one shift for all transitions is crude, and those within an ion's own shell, which colour many such crystals, are missing.", "Spin–orbit coupling, which is left out, may change the gap and this spectrum.", "The onsets share the error of HSE06's gap. We have no test on such salts of divalent manganese, and in our tests on ten ionic halides without moments, to which it gave 4 to 6 eV, HSE06 was 1.1 to 2.6 eV narrower than the measured band gap.", "The remaining notes are on the crystal's structure and ground state.", "In our tests on five chlorides and bromides, the gap in r²SCAN with a U was up to 1.5 eV too narrow.", "r²SCAN+U+rVV10 can choose the wrong magnetic order, or give one to a crystal that really has none."], "caution": "The crystal's structure or ground state is in some doubt; see the notes after the results.", "structure": {"cell": {"a": 6.792, "b": 7.786, "c": 7.793, "alpha": 59.75, "beta": 71.36, "gamma": 70.31}, "sites": [["Zn", "1a", 0, 0, 0], ["Mn", "1a", 0.5059, 0.6986, 0.2939], ["In", "1a", 0.3847, 0.3251, 0.1275], ["In", "1a", 0.8899, 0.8287, 0.6341], ["Br", "1a", 0.3536, 0.3951, 0.4799], ["Br", "1a", 0.3721, 0.9002, 0.49], ["Br", "1a", 0.3878, 0.9064, 0.9522], ["Br", "1a", 0.8504, 0.1855, 0.7059], ["Br", "1a", 0.8749, 0.1803, 0.2016], ["Br", "1a", 0.9068, 0.6636, 0.1851]], "relaxed_in": "r²SCAN+U+rVV10 (U = 1.7 eV on Mn)", "starting_structure": "a calculated one from the Alexandria database"}, "values": {"refractive_index_at_long_wavelengths": 2.0, "electronic_permittivity": 4.01, "refractive_index_at_589_nm": 2.08, "refractive_index_at_589_nm_by_polarisation": {"at 57° from b": 2.07, "at 56° from a": 2.08, "at 34° from a": 2.1}, "birefringence_at_long_wavelengths": 0.021, "birefringence_at_589_nm": 0.026, "abbe_number": 17, "onset_of_direct_absorption_at_1_per_μm_eV": 4.07, "onset_above_band_gap_eV": 0.05, "onset_of_direct_absorption_at_10_per_μm_eV": 4.2, "direct_absorption_at_589_nm_per_μm": 0, "efficiency_of_an_ideal_solar_cell_0.5_μm_thick_by_direct_absorption_percent": 0.0}, "ground_state": {"method": "r²SCAN+U+rVV10", "program": "dft", "energy_above_hull_meV_per_atom": 61, "magnetic_order": "antiferromagnetic"}, "notes_on_the_results": {"notes": ["Every transition is moved up by 0.50 eV, which makes the least direct gap 4.02 eV, as in HSE06. That is also its band gap.", "The transition across r²SCAN+U+rVV10's least direct gap is weak: its Kane energy 2|p|²/m is 0.06 eV, as a mean over polarisations. The first transition at that point whose mean Kane energy is 1 eV or more lies 0.15 eV higher.", "Some polarisation reaches 1 per μm at 4.04 eV, and at 4.14 eV all of them do, a spread of 0.10 eV. The first polarisation lies at 50° from a and the last at 26° from c, 87° apart.", "Up to 11 eV, the mean ε₂, smoothed by 0.1 eV, has a peak of 5.9 at 6.0 eV.", "The remaining notes are on the crystal's structure and ground state.", "The crystal's relaxation moved far from the starting structure."]}, "run_times": {"this_property": ["HSE06 single point with band energies (20 atoms, 12 k-points, bands at 10 k-points, spin-polarised): 97 s on 32 vCPUs (Intel Xeon).", "r²SCAN+U+rVV10 single point with independent-particle optics (20 atoms, 75 k-points, 219 bands, k·p interpolation between the k-points, spin-polarised): 6.7 min on 16 vCPUs (Intel Xeon).", "r²SCAN+U+rVV10 single point with independent-particle optics (20 atoms, 75 k-points, 1 k-point for the optics, 64 empty bands, spin-polarised): 2.6 min on 16 vCPUs (Intel Xeon).", "Together these used 3.3 vCPU-hours."]}}